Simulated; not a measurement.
{"formula": "Ba8Zn", "space_group": "Fmmm", "property": "Bader charges", "method": {"name": "r²SCAN, with Bader's analysis of the density", "program": "our DFT code", "known_error": "In our tests on over 100 crystals, our DFT code's and VASP's mean charges of an element differed by 0.01 e in the median, and by about 0.3 e at most, in perchlorates, where our DFT code's match a calculation with all the electrons."}, "notes": ["Sites are numbered by element in the order of the structure's list, and are given only where an element's atoms differ by 0.05 e or more.", "A Bader charge is not an oxidation state: in a salt it's usually smaller, and in an alloy it also counts how the atoms share the space.", "Our own script averages the atoms' charges, and gives any maximum of the density on a bond between two like atoms of a non-metal or metalloid to those atoms.", "Electrons between the atoms, as in an electride, count as an atom's unless the density has a maximum there."], "caution": "The crystal's structure or ground state is in some doubt; see the notes after the results.", "structure": {"cell": {"a": 6.799, "b": 15.119, "c": 21.026}, "sites": [["Ba", "8h", 0, 0.374, 0], ["Ba", "8i", 0, 0, 0.3137], ["Ba", "16m", 0, 0.1516, 0.1286], ["Zn", "4a", 0, 0, 0]], "relaxed_in": "r²SCAN", "starting_structure": "a calculated one from the Alexandria database"}, "values": {"mean_charges_e": {"Ba": 0.22, "Zn": -1.77}, "charges_of_unlike_sites_e": {"Ba1": 0.14, "Ba2": -0.12, "Ba3": 0.43}, "mean_basin_volumes_Å3": {"Ba": 60.4, "Zn": 57.1}}, "ground_state": {"method": "r²SCAN", "program": "our DFT code", "energy_above_hull_meV_per_atom": 83, "magnetic_order": "ferromagnetic", "kind_of_order_is_decided_in_this_method": false}, "notes_on_the_results": {"notes": ["The remaining notes are on the crystal's structure and ground state.", "The crystal's relaxation began in space group I4/mmm with 9 atoms in the primitive cell, and didn't keep that symmetry.", "Started from a learned potential's guess instead, DFT relaxes the crystal into another form, with space group I4/mmm and 58.11 Å³ per atom, which is 9 meV per atom lower, and which the energy above the hull doesn't count.", "The magnetic order is undecided, since a rougher run with opposed spins, which are slight within the atomic spheres, ended near or below parallel spins and wasn't followed up. DFT often gives a metal weak moments that the real one lacks, so this one's may not be real."]}, "run_times": {"this_property": ["Our DFT code, r²SCAN single point with Bader charges, 2 runs (18 atoms, 80 k-points, spin-polarised): 4.0 to 14 min each on 16 vCPUs."]}}